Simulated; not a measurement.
{"formula": "CrPSe", "space_group": "P2_13", "property": "magnetocrystalline anisotropy and orbital moments", "method": {"name": "r²SCAN with spin–orbit coupling, by second variation with a local stand-in for r²SCAN's exchange–correlation kernel in the spins' response", "program": "dft", "known_error": "We haven't tested its orbital moments against measurements."}, "notes": ["The crystal and its order are cubic, so to second order in the coupling no direction is favoured. The fourth-order constant that is left isn't calculated.", "Orbital moments are means over a site's atoms, within atomic spheres, in second variation, and positive where parallel to the atom's spin.", "The finest k-mesh has 54 points, with 123 empty bands and a smearing of 0.05 eV.", "The remaining notes are on the crystal's structure and ground state.", "r²SCAN can choose the wrong magnetic order, or give one to a crystal that really has none."], "caution": "The crystal's structure or ground state is in some doubt; see the notes after the results.", "values": {"anisotropy_constant_MJ_per_m3": null, "spin_magnetisation_T": 0.65, "orbital_moments_μB": {"spins along a": {"Cr": -0.014}}}, "structure": {"cell": {"a": 5.988}, "sites": [["Cr", "4a", 0.0115, 0.0115, 0.0115], ["P", "4a", 0.6106, 0.6106, 0.6106], ["Se", "4a", 0.3888, 0.3888, 0.3888]], "relaxed_in": "r²SCAN", "starting_structure": "a calculated one from the Alexandria database"}, "ground_state": {"method": "r²SCAN", "program": "dft", "energy_above_hull_meV_per_atom": 73, "magnetic_order": "ferromagnetic"}, "notes_on_the_results": {"notes": ["Spin–orbit coupling is added to the collinear state by second variation. In r²SCAN the spin moments within atomic spheres are Cr 2.85, P −0.13, Se −0.05 μB. Without spin–orbit coupling, and on a rough k-mesh, the gap is about 1.5 eV.", "The remaining notes are on the crystal's structure and ground state.", "Without a U, the gap in r²SCAN of a compound with moments on an open d shell can be several times too narrow."]}, "run_times": {"this_property": ["r²SCAN single point with force-theorem magnetic anisotropy (12 atoms, 54 k-points, spin-polarised): 72 s on 4 vCPUs (Intel Xeon)."]}}